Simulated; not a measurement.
{"step": "Ni(dmap)* → Ni* + dmap*", "abbreviations": {"dmap": "1-dimethylamino-2-propoxide, C5H12NO"}, "face": "NiSi(010)", "about": "Part of a network of reactions for the thermal atomic layer deposition of NiSi on itself. The slab was cut from the crystal at rev-vdW-DF2's lattice (a = 5.156, b = 3.364, c = 5.600 Å), and is 6.7 Å thick, with its lowest 40% of atoms held and Ni and Si outermost. In rev-vdW-DF2 its surface energy is 16% above that of the lowest face that was tried, (111), at chemical potentials midway between those of the film's equilibria with its two neighbouring solids. In rev-vdW-DF2's tests of this slab with Cl, CO and an adatom, a finer k-mesh than the energies' moved an energy of adsorption by up to 0.01 eV (0.9%), a wider cell (where the site was the same) by 0.05 eV (3.9%), and more held layers by 0.03 eV (2.3%), where the percentages are of those energies' mean size. Large adsorbates in the wide cell also shift the top atoms sideways, by up to 0.5 Å, which those tests don't cover. ", "method": "Plane-wave PAW DFT in our DFT code. rev-vdW-DF2 made the structures and vibrations, from starts that learned potentials proposed, and r²SCAN+rVV10, optB88-vdW and RPBE are single points on those structures. optB88-vdW is close kin to rev-vdW-DF2, so their agreement shows little, and RPBE has no dispersion, so it binds large fragments too weakly. A star marks what is adsorbed. Each fragment is alone in its cell on a clean face, where a film that grows is crowded and rough. Energies are electronic, with no zero-point energy unless they say so. The slab is Ni40Si40, with its lowest 32 atoms held, in a cell of 1.16 nm² by 25 Å, with a dipole correction. Its k-mesh is 2×2 shifted for structures and 3×3 shifted for energies, which are extrapolated from a Gaussian smearing of 0.2 eV. Each energy had a search for lower electronic states. rev-vdW-DF2's also tested for a magnet, and the other methods have spin only where it found one. Wavenumbers are with the slab held still, so by the reduced mass the stretch of a bond to one of its atoms is too low, by up to about half where that atom is much the lighter. Reactants and products are each at their lowest found, and apart, from runs that aren't among those timed here. Atoms count as bonded within 1.22 times the sum of their covalent radii plus 0.1 Å, and hollows of different stacking aren't told apart.", "search": "The learned potential PET-MAD began 32 scans, and refined the lowest, which it also tried at 24 other places. Another learned potential climbed from 32 copies of the lowest tops. DFT tried 3 of the lowest paths, and a lower one may exist. Moves between sites and conformers are taken to be faster than the step. One calculator jumped between all these structures, which is the likely cause of any warning on its trajectory's energy.", "known_errors": ["Against 15 barriers of small molecules on Ru, Rh, Ir and NiAl, derived from measurements (three are those of functionals that match molecular beams, one of them RPBE), the mean absolute error was 0.41 eV (46% of the mean size) in rev-vdW-DF2, 0.50 (55%) in r²SCAN+rVV10, 0.35 (39%) in optB88-vdW and 0.16 (18%) in RPBE. On average rev-vdW-DF2 put the 7 from the gas 0.56 eV (77%) too low, the 5 splittings on the surface 0.29 eV (31%) too low and the 3 recombinations 0.28 eV (22%) too high. In rev-vdW-DF2, 29 differences between them of over 0.2 eV (0.87 on average) were 58% off, and 86% had the right sign. So rev-vdW-DF2 missed our pass mark (0.2 eV and 25%, with differences under 50% off and 85% right in sign). RPBE met it. Trends between faces are barely tested. No measured case had a halogen, a precursor or a large ligand, or was on Mo or a silicide.", "In all 26 whole reactions that were checked against tabulated enthalpies (of metal halides, carbonyls and RuO₄), all four methods put the way from the gaseous precursor to the film too far uphill, by a mean 1.6 to 1.9 eV a molecule (47% to 57% of the mean size). Their spread doesn't show this error, and how it's shared among the steps is unknown.", "A random 162 steps were searched again on PET-MAD alone, about three times as hard and from another seed. In rev-vdW-DF2 its top was over 0.1 eV lower (about 14% of a typical barrier) in 24, and that much higher in 11. Only 10 of the lower ones were converged saddles that lead to the products, and those were at most 0.5 eV lower.", "As a test of the program alone, VASP made r²SCAN+rVV10 single points on the same structures for 1099 steps of smaller fragments without spin. Its barriers differed from our DFT code's by a mean 0.004 eV (0.6% of their mean size), and by at most 0.03."], "outcome": "The top is a saddle that was converged on DFT's forces, with a negative curvature along its mode. DFT relaxations from its two sides gave the structures before and after it. Those could stop at 0.05 eV/Å, so either may be a shelf and no true minimum.", "top_above_the_reactants_eV": {"rev-vdW-DF2": 0.7, "r²SCAN+rVV10": 0.8, "optB88-vdW": 0.67, "RPBE": 0.67, "range": "0.13 eV, 18% of their mean size (0.13 eV without RPBE)"}, "reaction_energy_eV": {"rev-vdW-DF2": 0.24, "r²SCAN+rVV10": 0.21, "optB88-vdW": 0.26, "RPBE": 0.47, "range": "0.26 eV, 88% of their mean size (0.05 eV without RPBE)", "signs": "agree"}, "rates": {"about": "By transition-state theory, at kT/h over the highest in free energy of the top and the two sides, with no tunnelling, diffusion or count of equivalent paths. Where two fragments meet, a constant is per site, and is to be multiplied by both coverages. The adsorbate's atoms vibrate harmonically on a rigid slab, with imaginary modes and those under 50 cm⁻¹ raised to that, which understates the entropy of what is loosely bound.", "°C": [200, 300, 400], "forward": {"rev-vdW-DF2_zero_point_change_to_the_top_eV": -0.04, "rev-vdW-DF2_prefactor_over_the_top_at_300_°C_per_s": "5.0e+12", "log10_rate_constant_per_s": {"rev-vdW-DF2": [5.6, 6.9, 7.7], "r²SCAN+rVV10": [4.6, 6.0, 7.0], "optB88-vdW": [6.0, 7.2, 8.0], "RPBE": [6.0, 7.2, 8.0], "range": [1.4, 1.2, 1.0], "range_without_RPBE": [1.4, 1.2, 1.0]}}, "backward": {"rev-vdW-DF2_zero_point_change_to_the_top_eV": -0.03, "rev-vdW-DF2_prefactor_over_the_top_at_300_°C_per_s": "1.1e+13", "log10_rate_constant_per_s": {"rev-vdW-DF2": [8.4, 9.2, 9.8], "r²SCAN+rVV10": [7.0, 8.1, 8.9], "optB88-vdW": [8.9, 9.7, 10.2], "RPBE": [11.3, 11.6, 11.8], "range": [4.3, 3.5, 2.9], "range_without_RPBE": [1.9, 1.6, 1.3]}}}, "in_rev-vdW-DF2": {"apart": {"Ni(dmap)*": "Ni to 4 Ni and 3 Si; O to 1 Si", "Ni*": "Ni to 4 Ni and 3 Si", "dmap*": "O to 1 Si; N to 1 Si"}, "along_the_path": {"before": {"eV_against_the_top_on_the_structures_mesh": -0.6, "parting_Ni1–N12_Å": 2.07, "bonded": "Ni to 4 Ni and 3 Si; O to 1 Si"}, "top": {"eV_against_the_top_on_the_structures_mesh": 0.0, "parting_Ni1–N12_Å": 2.92, "bonded": "Ni to 4 Ni and 3 Si; O to 1 Si"}, "after": {"eV_against_the_top_on_the_structures_mesh": -0.2, "parting_Ni1–N12_Å": 3.25, "bonded": "Ni to 4 Ni and 3 Si; O to 1 Si; N to 1 Si"}}, "at_the_top": {"bonds_to_the_slab_Å": {"Ni1–Si(s)": [2.17, 2.18, 2.32], "Ni1–Ni(s)": [2.39, 2.57, 2.58, 2.6], "O8–Si(s)": [1.67]}, "own_bonds_Å": {"C2–C6": 1.52, "C6–O8": 1.43, "C6–C9": 1.53, "C9–N12": 1.47, "N12–C13": 1.46, "N12–C17": 1.47}, "bader_charge_e": -1.11, "bader_charges_e": {"Ni1": -0.34, "C2": 0.01, "C6": 0.51, "O8": -1.35, "C9": 0.31, "N12": -0.94, "C13": 0.31, "C17": 0.32}, "work_function_eV": {"clean": 5.01, "with_it": 4.01}, "d_band_centre_of_the_bonded_atoms_when_clean_eV": -2.02, "largest_move_of_a_slab_atom_Å": 0.22, "wavenumbers_cm-1": "33i 45 59 105 132 149 166 181 196 222 242 245 281 290 327 350 398 437 484 496 526 815 859 898 925 1012 1024 1056 1072 1083 1125 1143 1180 1242 1258 1301 1342 1351 1361 1387 1407 1417 1425 1429 1432 1436 1446 1449 2819 2849 2855 2910 2925 2933 2970 2984 2998 3013 3017 3026", "structure_Å": "Ni1 0.00 0.00 0.42; C2 1.19 -3.92 3.23; H3 2.01 -3.45 2.67; H4 1.40 -3.83 4.30; H5 1.15 -4.98 2.96; C6 -0.14 -3.25 2.90; H7 -0.94 -3.74 3.48; O8 -0.53 -3.46 1.53; C9 -0.11 -1.76 3.27; H10 0.00 -1.71 4.37; H11 0.79 -1.29 2.82; N12 -1.28 -0.98 2.85; C13 -2.54 -1.61 3.24; H14 -2.59 -1.78 4.34; H15 -2.68 -2.57 2.72; H16 -3.38 -0.95 2.95; C17 -1.20 0.37 3.40; H18 -2.00 0.99 2.97; H19 -1.31 0.36 4.50; H20 -0.24 0.83 3.14; Si(s) 1.05 0.08 -1.65; Ni(s) -0.52 -1.59 -1.54; Ni(s) -1.16 1.03 -1.63; Si(s) 0.14 2.14 0.08; Si(s) -2.04 -0.64 0.04; Ni(s) 1.82 -1.46 -0.06; Ni(s) 2.32 1.07 -0.08; Si(s) 0.28 -3.13 0.11"}}, "run_times": ["a search for a fragment's poses with the learned potential PET-MAD (100 atoms): 934 s on 16 vCPUs (AMD EPYC).", "a search for a step's saddles with the learned potential PET-MAD (100 atoms): 1,378 s on 16 vCPUs (Intel Xeon).", "rev-vdW-DF2 search for a saddle and its ends in our DFT code, with the learned potential PET-MAD choosing the steps (100 atoms): 1,530 s on 16 vCPUs (Intel Xeon).", "rev-vdW-DF2 relaxation of a slab in our DFT code (80 atoms): 40 s on 16 vCPUs (Intel Xeon).", "rev-vdW-DF2 single point on a slab in our DFT code, with a search for lower electronic states, 3 runs (80 to 100 atoms): 38 to 545 s each on 16 vCPUs (AMD EPYC, Intel Xeon).", "r²SCAN+rVV10 single point on a slab in our DFT code, with a search for lower electronic states, 2 runs (80 to 100 atoms): 257 to 477 s each on 16 vCPUs (Intel Xeon).", "optB88-vdW single point on a slab in our DFT code, with a search for lower electronic states, 2 runs (80 to 100 atoms): 35 to 101 s each on 16 vCPUs (AMD EPYC).", "RPBE single point on a slab in our DFT code, with a search for lower electronic states, 2 runs (80 to 100 atoms): 28 to 73 s each on 16 vCPUs (AMD EPYC).", "searches for saddles and their ends with a learned potential, and not DFT (100 atoms): 21 s on one shared H100.", "rev-vdW-DF2 force constants of an adsorbate by finite differences in our DFT code, 4 runs (100 atoms): 482 to 1,497 s each on 16 vCPUs (AMD EPYC, Intel Xeon)."]}